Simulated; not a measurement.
{"formula": "Ta2N", "space_group": "P-31m", "property": "dilute substitutional solute", "of": {"solute": "W"}, "method": {"name": "r²SCAN supercell, relaxed in a fixed cell and corrected for its strain", "program": "dft", "known_error": "In pure non-magnetic metals, plain r²SCAN missed 22 measured heats of solution by 0.13 eV on average and up to 0.5, 32 changes of volume by 0.6 Å³ and up to 3.8, with transition metals' the worst, and 18 bindings with a vacancy by 0.07 eV and up to 0.2, and all three heats at saturation were 0.3 to 0.7 eV too high; no compound was checked."}, "notes": ["One atom of W took the place of one of Ta or N in a supercell of 72 atoms that repeats every 9.9 Å, and the atoms were relaxed in the fixed cell. Each of three unlike sites was calculated.", "No site between the atoms was calculated. Each relaxation kept its starting symmetry, so a lower form with less would have been missed. Zero-point motion and the entropy of vibrations are left out.", "An element's sites are numbered in the order in which the structure lists them.", "The values leave out spin–orbit coupling."], "values": {"replaces": "Ta", "heat_of_solution_from_its_element_eV": 1.04, "chemical_potential_of_the_replaced_atom_for_that_heat_from_its_element_eV": -0.39, "heat_of_solution_at_saturation_eV": 1.04, "change_of_volume_Å3_per_solute_atom": -1.6}, "structure": {"cell": {"a": 5.292, "c": 4.928}, "sites": [["Ta", "6k", 0.3333, 0, 0.2466], ["N", "1a", 0, 0, 0], ["N", "2d", "1/3", "2/3", 0.5]], "relaxed_in": "r²SCAN", "starting_structure": "a calculated one from the Materials Project"}, "ground_state": {"method": "r²SCAN", "program": "dft", "energy_above_hull_meV_per_atom": 0, "magnetic_order": "none"}, "notes_on_the_results": {"notes": ["Its heat of solution on Ta is 1.04 eV, counted from bcc W (space group Im-3m). That is for the growth of the host that favours the solute most, with a chemical potential, counted from the element at 0 K, of −0.39 eV for Ta, in equilibrium with solid TaN from the Materials Project. It would be 7.67 eV on N2 and 8.04 eV on N1, in the growth that favours each. None of the compounds of W that were calculated would form first in that growth, so the heat at saturation is the same. The higher that is, the less dissolves.", "Relaxing moves the nearest atoms: 3 N by 0.02 Å inwards on average. By the cell's stress and the host's bulk modulus, each atom of W would shrink the crystal by 1.6 Å³, or 12% of a mean atom's volume. The W has next to no moment."]}, "run_times": {"this_property": ["Choice of a supercell: 2 s on 16 vCPUs (Intel Xeon).", "r²SCAN single point, 3 runs (9 atoms, 1,200 k-points): 18 to 19 s each on 4 vCPUs (AMD EPYC), summing to 55 s.", "r²SCAN single point, 6 runs (72 atoms): from 45 s (3×3×3 k-mesh, spin-polarised) to 3.1 min (150 k-points) on 16 vCPUs (AMD EPYC), summing to 9.6 min.", "r²SCAN relaxation in a fixed cell, 6 runs (72 atoms, 3×3×3 k-mesh): from 26 s (4 steps) to 85 s (7 steps) on 16 vCPUs (AMD EPYC), summing to 6.0 min.", "Together these used 4.2 vCPU-hours.", "Its runs, timed or not, include those on the perfect crystal, but not any shared ones behind its elements' energies and its competing phases."]}}